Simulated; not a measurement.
{"formula": "Be2Sn2As3P", "space_group": "C2", "property": "Seebeck coefficient against doping and temperature", "of": {"carriers": "electrons"}, "method": {"name": "Boltzmann equation at a constant relaxation time, on HSE06's bands with spin–orbit coupling, as our own script fitted them to its levels and r²SCAN's", "program": "The DFT code and BoltzTraP2 26.3.1", "known_error": "In our tests on 16 doped crystals with gaps under 1 eV in r²SCAN, it missed 66 measured coefficients by 20 μV/K in the median, and nine in ten by under 70."}, "notes": ["BoltzTraP2 interpolated the bands from 538 k-points that symmetry leaves distinct, and misses further points near the edges by about 2 meV.", "Each mass is that of one parabolic band with as many electrons and the same conductivity or Seebeck coefficient.", "The values without an axis are for grains of all orientations side by side. In so low a symmetry the axes are the conductivity's principal ones, which are found anew at each doping and temperature.", "While one sign of carrier conducts, the coefficient depends on how the relaxation time changes with energy, and not on its length. The second set of values has scattering in proportion to the density of states, which in doped crystals missed measurements by more, nearly always falling short, and sometimes had the wrong sign.", "Doping only moves the Fermi level in the static crystal's bands, which is crude at 10²¹ per cm³. Phonon drag and polarons are left out, and whether the crystal can be so doped or so heated isn't calculated."], "caution": "Some of these results are doubtful; see the notes after them.", "structure": {"cell": {"a": 12.473, "b": 5.562, "c": 5.561, "beta": 116.28}, "sites": [["Be", "4c", 0.1214, 0, 0.3804], ["Sn", "4c", 0.1241, 0.4876, 0.87], ["As", "2a", 0, 0.7955, 0], ["As", "4c", 0.2499, 0.7439, 0.6952], ["P", "2b", 0, 0.1954, 0.5]], "relaxed_in": "r²SCAN", "starting_structure": "a calculated one from the Open Quantum Materials Database"}, "values": {"net_doping_per_cm3": [1e+18, 1e+19, 1e+20, 1e+21], "seebeck_coefficient_microvolt_per_K": {"300 K": [-449, -255, -94, -51], "600 K": [-550, -354, -177, -95], "900 K": [-631, -435, -252, -133]}, "seebeck_coefficient_with_scattering_by_density_of_states_microvolt_per_K": {"300 K": [-392, -202, -51, -14], "600 K": [-481, -285, -106, -27], "900 K": [-538, -342, -156, -45]}, "seebeck_coefficient_by_axis_microvolt_per_K": {"best conducting": {"300 K": [-451, -257, -96, -45], "600 K": [-550, -354, -174, -87], "900 K": [-625, -429, -244, -125]}, "second": {"300 K": [-448, -254, -93, -48], "600 K": [-548, -352, -174, -91], "900 K": [-626, -430, -247, -128]}, "third": {"300 K": [-439, -243, -85, -80], "600 K": [-569, -375, -219, -137], "900 K": [-694, -501, -324, -176]}}, "conductivity_over_relaxation_time_1e18_per_ohm_m_s": {"300 K": [0.084, 0.83, 7.4, 54], "600 K": [0.073, 0.73, 6.7, 55], "900 K": [0.065, 0.65, 6.2, 54]}, "conductivity_over_relaxation_time_by_axis_1e18_per_ohm_m_s": {"best conducting": {"300 K": [0.12, 1.2, 11, 73], "600 K": [0.11, 1.1, 9.8, 73], "900 K": [0.093, 0.93, 8.8, 72]}, "second": {"300 K": [0.12, 1.2, 10, 72], "600 K": [0.1, 0.99, 9.1, 71], "900 K": [0.088, 0.88, 8.3, 70]}, "third": {"300 K": [0.016, 0.15, 1.1, 19], "600 K": [0.013, 0.13, 1.2, 20], "900 K": [0.015, 0.15, 1.5, 21]}}, "undoped_seebeck_coefficient_microvolt_per_K": {"600 K": -18, "900 K": -1}, "undoped_seebeck_coefficient_with_scattering_by_density_of_states_microvolt_per_K": {"600 K": 402, "900 K": 225}, "undoped_seebeck_coefficient_by_axis_microvolt_per_K": {"best conducting": {"600 K": -75, "900 K": -52}, "second": {"600 K": -192, "900 K": -120}, "third": {"600 K": 575, "900 K": 402}}, "undoped_conductivity_over_relaxation_time_1e18_per_ohm_m_s": {"600 K": 2.2e-05, "900 K": 0.0027}, "undoped_conductivity_over_relaxation_time_by_axis_1e18_per_ohm_m_s": {"best conducting": {"600 K": 2.8e-05, "900 K": 0.0035}, "second": {"600 K": 2.6e-05, "900 K": 0.0033}, "third": {"600 K": 1e-05, "900 K": 0.0014}}, "undoped_carriers_of_each_sign_per_cm3": {"600 K": 150000000000000.0, "900 K": 2.1e+16}, "fermi_level_above_the_conduction_band_bottom_eV": {"300 K": [-0.07, 0.0, 0.1, 0.35], "600 K": [-0.2, -0.08, 0.07, 0.33], "900 K": [-0.36, -0.18, 0.02, 0.3]}, "conductivity_mass_in_electron_masses": {"300 K": [0.33, 0.34, 0.38, 0.52], "600 K": [0.38, 0.39, 0.42, 0.52], "900 K": [0.43, 0.43, 0.45, 0.52]}, "seebeck_mass_in_electron_masses": {"300 K": [0.71, 0.71, 0.72, 1.7], "600 K": [0.78, 0.78, 0.85, 1.7], "900 K": [0.97, 0.98, 1.1, 1.7]}, "highest_power_factor_over_relaxation_time_1e10_W_per_m_K2_s": {"300 K": 14, "600 K": 49, "900 K": 96}, "doping_at_that_power_factor_per_cm3": {"300 K": 1e+21, "600 K": 1e+21, "900 K": 1e+21}, "seebeck_coefficient_at_that_power_factor_microvolt_per_K": {"300 K": -51, "600 K": -95, "900 K": -133}, "with_a_coefficient_of_at_least_100_microvolt_per_K": {"highest_power_factor_over_relaxation_time_1e10_W_per_m_K2_s": {"300 K": 7.1, "600 K": 44}, "doping_at_that_power_factor_per_cm3": {"300 K": 4e+19, "600 K": 8e+20}, "seebeck_coefficient_at_that_power_factor_microvolt_per_K": {"300 K": -141, "600 K": -100}}, "gap_of_these_bands_eV": 1.26}, "ground_state": {"method": "r²SCAN", "program": "dft", "energy_above_hull_meV_per_atom": 3, "magnetic_order": "none"}, "notes_on_the_results": {"notes": ["The bands are r²SCAN's, corrected by a fit to HSE06's own levels at 50 k-points. Near the edges the fit misses a point that is left out of it by about 3 meV, on average.", "The bands have a gap of 1.26 eV, against a gap of 0.91 eV in r²SCAN with spin–orbit coupling.", "Within 0.3 eV of their bottom, the conduction bands have minima at a point near k = (0.69, 0, 0) (2 valleys), at Γ (one valley, 0.24 eV higher) and at the zone-boundary point k = (0.5, 0.5, −0.5) (2 valleys, 0.27 eV higher). Here k is in the reciprocal axes of the conventional cell. Valleys with a barrier of under 15 meV between them count as one.", "The undoped values hang on the gap, and the coefficient above all on the assumption that electrons and holes have the same relaxation time. At 600 and 900 K the two sets disagree even in its sign, so the bands alone don't settle it. At 600 and 900 K they hold only for a perfect crystal, since a real one's defects can outnumber so few carriers. At 600 K the coefficient can be tens of μV/K off, since the sums count no state over 18 kT from the Fermi level. At 300 K the gap is too wide for the sums to give them.", "The highest power factor is sought among the dopings of 10¹⁷ to 10²¹ per cm³ that give the coefficient the carriers' own sign, and leave the Fermi level within 0.5 eV of the gap. At 300, 600 and 900 K it is still rising at one of those limits. At 300 and 600 K its coefficient is under 100 μV/K in size, so the carriers' own conduction of heat would leave a poor thermoelectric.", "The remaining notes are on the crystal's structure and ground state.", "At its size, the gap in r²SCAN is typically 20 to 40% too narrow, by our tests, and can be under half the real one."]}, "run_times": {"this_property": ["r²SCAN+SOC single point with band energies, 7 runs (8 atoms, 135 k-points): from 15 s (bands at 12 k-points) to 47 s (bands at 121 k-points) on 16 vCPUs (AMD EPYC), summing to 3.8 min.", "Gaussian-process model of a hybrid's correction to the bands, 3 runs: 2 to 3 s each on 4 vCPUs (Intel Xeon), summing to 8 s.", "HSE06+SOC single point with band energies, 2 runs (8 atoms, 30 k-points, light settings): 2.4 min (bands at 17 k-points) and 3.6 min (bands at 21 k-points) on 16 vCPUs (AMD EPYC).", "BoltzTraP2, band interpolation and Boltzmann transport (8 atoms, 16 bands, 538 irreducible k-points): 9 s on 4 vCPUs (Intel Xeon).", "BoltzTraP2, band interpolation and search for valleys (8 atoms, 16 bands, 538 irreducible k-points): 6 s on 4 vCPUs (Intel Xeon).", "Together these used 2.6 vCPU-hours."]}}